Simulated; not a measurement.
{"formula": "AcNpHfO6", "space_group": "P-31c", "property": "electric field gradients and quadrupole couplings", "method": {"name": "r²SCAN+U (U = 1 eV on Np)", "program": "dft", "known_error": "In our tests on 74 crystals, none a known magnet or with a U, 83 quadrupole couplings lay typically 10% from the measured ones, but small ones can be far off, and in four salts with nearly degenerate d orbitals Fe's Mössbauer splittings were mostly 1.6 to 3 times too large."}, "notes": ["The gradients are for atoms at rest. Vzz is the tensor's principal value of largest size. A coupling is the size of eQVzz/h, for the isotope's tabulated quadrupole moment Q (Stone, IAEA, INDC(NDS)-0833, 2021).", "Spin–orbit coupling is left out, which can move the gradients at and beside Np and Hf. In our tests it moved some heavy elements' by next to nothing, and Bi's in Bi₂Se₃ by over half.", "We haven't compared a gradient at Ac with measurement, so the known error doesn't cover it.", "The gradients are those of the magnetic state, whose order, uneven filling of the orbitals or slight distortion can give a site a gradient or an asymmetry that the structure's symmetry forbids. Where it makes a site's atoms differ, the largest is given. An NQR line leaves out the hyperfine field of that order, which would split it.", "The remaining notes are on the crystal's structure and ground state.", "The ground state's moments on neptunium are the spins alone, without the orbital moments that spin–orbit coupling brings. The real moments on neptunium, and their order, may be quite different, or they may vanish.", "With spin–orbit coupling a gap in r²SCAN+U is usually too narrow, so it needn't be nearer the real one than the gap without.", "r²SCAN+U can choose the wrong magnetic order, or give one to a crystal that really has none."], "caution": "The crystal's structure or ground state is in some doubt; see the notes after the results.", "structure": {"cell": {"a": 5.656, "c": 10.466}, "sites": [["Ac", "2b", 0, 0, 0], ["Np", "2c", "1/3", "2/3", 0.25], ["Hf", "2d", "2/3", "1/3", 0.25], ["O", "12i", 0.007, 0.3715, 0.6427]], "relaxed_in": "r²SCAN+U (U = 1 eV on Np)", "starting_structure": "a calculated one from the Alexandria database"}, "values": {"sites": {"Ac": {"Vzz_1e21_V_per_m2": -1.62, "asymmetry": 0.0}, "Np": {"Vzz_1e21_V_per_m2": null}, "Hf": {"Vzz_1e21_V_per_m2": 9.75, "asymmetry": 0.0, "isotope": "177Hf", "quadrupole_coupling_size_MHz": 795, "highest_NQR_line_MHz": 170}, "O": {"Vzz_1e21_V_per_m2": 0.88, "asymmetry": 0.48, "Vzz_axis": "at 57° to its shortest bond (to Hf)", "isotope": "17O", "quadrupole_coupling_size_MHz": 0.543, "highest_NQR_line_MHz": 0.156}}}, "ground_state": {"method": "r²SCAN+U", "program": "dft", "energy_above_hull_meV_per_atom": 93, "magnetic_order": "ferromagnetic", "kind_of_order_is_decided_in_this_method": false}, "notes_on_the_results": {"notes": ["In 10²¹ V/m², Vzz comes out as +50.8 (asymmetry 0.00) at Np. That isn't given as a value, since the f shell may be partly filled, and this calculation can't be relied on for which of its orbitals are filled.", "By Löwdin's projections, O's p orbital along the axis of Vzz holds 1.59 electrons, and the two across it 1.64 each on average. These counts move charge from anions to cations, so they compare only between sites with like neighbours, and to about 0.03 electron. In our tests an imbalance of under 0.2 electron followed the gradient poorly.", "The remaining notes are on the crystal's structure and ground state.", "The magnetic order is undecided, since the lowest states are too close to rank with confidence.", "The electrons with a U may settle in several states, and this is the lowest that a search found in this cell."]}, "run_times": {"this_property": ["r²SCAN+U single point with electric field gradients (18 atoms, 196 k-points, spin-polarised): 36 s on 16 vCPUs (Intel Xeon).", "r²SCAN+U single point (18 atoms, 196 k-points, spin-polarised): 18 s on 16 vCPUs (AMD EPYC).", "Together these used 14 vCPU-minutes."]}}